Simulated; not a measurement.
{"material": "amorphous SiO₂/largely crystalline HfO₂ with an oxide layer of 50% Be and 50% La, at 3.6×10¹⁴ cations/cm²", "family": "thinner and thicker dipole layers between amorphous silica and largely crystalline hafnia", "design": {"dopant": "La", "codopant": "Be", "share": 50, "cations": 4}, "added_cations_1e14_per_cm2": {"Be": 1.81, "La": 1.81}, "method": "Learned potentials made this structure. NEP89 quenched the two films, and PET-MAD relaxed them, and then, with every mass set to 25 u, melted the middle of the stack at 5000 K, held it at 3200 K for 4.5 ps, cooled it to 1400 K in 9 ps and then to 100 K, and relaxed it. r²SCAN at 500 eV (PAW, Γ point, dipole correction) then relaxed it for up to 12 steps, towards 0.12 eV/Å. Atoms tagged 0 stayed where the potentials put them, and those tagged 2 moved as one body. The undoped stacks' and crystalline oxides' values were calculated beforehand in the DFT code, with the same PAW files. A threshold shift is the vacuum step of a blank, which is the same stack with a layer of HfO₂, less this stack's. The blank's layer has as many cations as this one. What HSE06 adds to the blank is taken from a blank with eight. No cell was tested for whether bonds still join the silica to the hafnia.", "check_against_measurements": "At this dose the method failed its check. With La, Al and Y, mean shifts from the blank were 0.165 V off, where predicting no shift gives 0.166, though the three came out in the measured order. From the stack with no layer, which wasn't the check's zero, they were 0.05 V off. The measured values were interpolated or scaled from other doses, and the other elements and quantities are unchecked at this one. No measured shift was compared for Be. Measured with La alone, in other stacks: −55 mV for each 10¹⁴/cm² (Suarez-Segovia et al., IEEE Electron Device Letters), and −0.35 V from a cap of unknown dose (Sato et al., VLSI Symposium 2008).", "limits": "There is no silicon channel, gate metal or fixed charge, and the layer was put at the interface by hand. The potentials have no explicit long-range electrostatics. PET-MAD's energies favour large dipoles more than r²SCAN's do, so it probably exaggerates differences between layers. The slab's free faces can set its gap. The melt's height is fixed by an assumed volume for each oxide, which the added thickness mostly repeats.", "note": "This is one small glass. Its step scatters from glass to glass by 0.6 to 1.2 V, depending on the layer, so only the mean of many is a prediction. A state's shares are as the DFT code divides it among the atoms, and another division would give other shares.", "zero_of_the_shifts": "The blank only adds HfO₂ to HfO₂, which should shift nothing, yet its vacuum step lies 0.21 ± 0.05 V from that of the stack with no layer, for an unknown cause. So the zero of these shifts is unsure by about that much, and those from the blank were mostly more negative than the measured ones.", "threshold_shift_of_all_cells_V": {"mean": -0.301, "standard_error": 0.077, "cells": 127, "mean_from_the_stack_with_no_layer": -0.089}, "r2SCAN": {"vacuum_step_hafnia_less_silica_eV": -2.419, "slab_gap_eV": 3.483, "highest_filled_state_shares": {"O": 0.95, "Si": 0.03, "Hf": 0.0, "La": 0.02, "Be": 0.0}, "lowest_empty_state_shares": {"O": 0.41, "Si": 0.01, "Hf": 0.58, "La": 0.0, "Be": 0.0}, "threshold_shift_V": 1.23, "largest_force_left_eV_per_angstrom": 0.118, "dopants": {"Be": {"effective_coordination_number": 2.46, "oxygen_bond_angstrom": 1.487, "share_of_its_oxygens_on_Si": 0.4, "share_of_its_oxygens_on_Hf": 0.6}, "La": {"effective_coordination_number": 4.69, "oxygen_bond_angstrom": 2.396, "share_of_its_oxygens_on_Si": 0.4, "share_of_its_oxygens_on_Hf": 0.7}}, "Si_O_Si_bridges": 44, "oxygens_on_one_Si": 8, "O_O_bonds": 0}, "structure_from_the_learned_potentials": {"cell_angstrom": [10.5, 10.5, 28.0], "elements": "O O Si O O O O O O O Si O O O Si Si O O Si Si O O Si Si O O Si O Si Si O Si Si Si Si Si O Si Si O Si O Si O O O O O Si O O O O O O Si O O O O O O O Si O O Si O O O O O O Hf Hf Hf O O O Hf O O O O O Hf O O O Hf Hf Hf O O O Hf O O O O O Hf O O O O O O O Hf O O O O Hf O Hf O O Hf Hf O O O Hf O O O O O Hf O Hf Hf Hf Hf O Hf O O O Hf O Hf La O La O Be O O O Be", "tags": "101000101101001011110110100000111000111111111010111100001000001000010111221122212111221111121222212112122121221211111212211122222221111211122221111111111", "positions_angstrom": [[8.455, 8.72, 10.266], [10.096, 2.97, 6.317], [1.272, 9.692, 11.558], [10.276, 7.886, 8.44], [8.275, 9.634, 7.797], [0.673, 5.413, 7.558], [7.913, 3.807, 10.587], [6.567, 9.819, 5.652], [1.165, 6.289, 10.002], [1.545, 0.314, 12.663], [7.968, 6.648, 6.666], [8.435, 2.334, 12.916], [10.433, 0.871, 7.861], [6.603, 4.826, 8.658], [7.602, 6.19, 12.692], [10.237, 1.318, 6.307], [10.16, 0.767, 15.203], [8.744, 5.039, 13.038], [7.945, 1.27, 11.762], [2.294, 5.522, 10.905], [8.426, 7.992, 5.81], [3.727, 2.092, 11.345], [5.202, 2.589, 11.836], [3.906, 7.888, 8.216], [3.648, 6.403, 11.045], [9.047, 0.356, 5.682], [1.273, 0.52, 8.692], [5.052, 3.951, 6.836], [8.095, 9.594, 6.184], [8.754, 8.41, 8.748], [5.419, 3.966, 10.987], [3.892, 8.01, 11.199], [3.125, 2.662, 9.941], [2.573, 0.771, 6.152], [4.541, 2.48, 7.287], [5.128, 10.182, 6.317], [2.458, 8.611, 11.662], [9.477, 3.59, 12.882], [8.844, 8.878, 11.815], [8.227, 7.691, 12.714], [6.653, 4.731, 10.288], [5.022, 8.424, 12.232], [0.129, 2.288, 15.445], [2.667, 4.189, 10.068], [1.787, 5.189, 12.396], [2.347, 10.496, 7.588], [6.368, 1.495, 11.482], [4.578, 6.407, 8.067], [9.283, 3.094, 10.189], [10.262, 3.503, 11.444], [6.96, 6.045, 11.199], [8.899, 1.514, 10.433], [7.896, 7.128, 8.235], [5.435, 1.147, 6.999], [3.135, 2.264, 6.491], [9.962, 4.317, 7.279], [8.148, 10.26, 12.304], [4.354, 2.448, 8.894], [2.32, 7.533, 7.977], [6.473, 6.124, 6.309], [8.878, 5.3, 6.556], [1.109, 0.936, 5.472], [4.175, 8.524, 9.67], [0.96, 6.769, 8.452], [9.624, 3.639, 8.726], [4.681, 8.892, 7.202], [5.628, 5.337, 7.459], [1.826, 1.888, 9.376], [3.78, 10.468, 5.393], [10.422, 8.886, 12.01], [10.494, 3.319, 14.178], [1.041, 10.055, 9.962], [5.745, 5.741, 20.596], [6.999, 2.239, 22.178], [8.045, 4.016, 16.997], [5.793, 1.956, 15.085], [8.468, 5.744, 20.783], [5.745, 2.24, 20.596], [5.707, 0.491, 22.553], [3.378, 7.852, 16.931], [5.706, 7.496, 22.552], [10.398, 0.536, 18.728], [9.693, 2.8, 16.705], [9.982, 8.924, 16.798], [0.453, 3.992, 22.544], [9.584, 7.492, 21.071], [4.167, 5.818, 16.971], [9.789, 7.49, 18.955], [7.028, 7.383, 18.67], [5.663, 2.364, 18.444], [8.476, 10.356, 16.113], [7.002, 9.238, 22.178], [7.125, 1.983, 17.111], [3.22, 2.242, 20.792], [5.748, 9.237, 20.594], [9.582, 3.992, 21.07], [0.453, 0.491, 22.545], [3.207, 8.243, 15.039], [8.469, 9.241, 20.784], [1.681, 4.114, 18.207], [6.947, 5.915, 16.626], [4.332, 7.494, 21.082], [4.451, 0.487, 14.775], [8.149, 7.49, 22.601], [2.894, 3.992, 22.604], [4.418, 4.0, 18.909], [5.706, 3.994, 22.553], [9.715, 3.907, 18.969], [8.147, 3.992, 22.596], [1.744, 9.241, 22.178], [6.9, 4.128, 18.588], [0.452, 7.492, 22.545], [5.182, 8.747, 16.762], [1.676, 7.116, 17.959], [5.66, 5.836, 18.422], [5.237, 2.853, 13.416], [0.441, 2.436, 18.365], [0.496, 5.736, 20.588], [6.538, 6.208, 13.916], [1.746, 5.74, 22.176], [7.001, 5.742, 22.177], [2.306, 9.568, 17.379], [4.932, 0.512, 18.906], [7.697, 9.815, 17.887], [9.583, 0.493, 21.072], [3.217, 9.244, 20.792], [2.893, 0.492, 22.607], [3.218, 5.743, 20.79], [0.492, 2.24, 20.59], [8.149, 0.49, 22.599], [4.334, 0.493, 21.083], [6.992, 3.844, 15.306], [8.401, 7.487, 17.201], [0.66, 9.115, 18.352], [5.927, 9.209, 18.519], [4.334, 3.994, 21.081], [9.473, 5.698, 17.015], [3.172, 4.06, 16.827], [4.477, 7.544, 18.965], [0.494, 9.237, 20.59], [8.466, 2.241, 20.784], [1.746, 2.241, 22.176], [2.892, 7.492, 22.605], [0.375, 5.738, 18.486], [5.712, 8.884, 14.294], [7.103, 0.476, 14.833], [2.269, 10.363, 14.767], [1.533, 2.229, 16.33], [2.103, 4.858, 13.746], [2.522, 4.6, 15.104], [4.568, 2.631, 16.673], [7.843, 8.523, 15.565], [6.663, 5.352, 15.147]]}, "structure_after_r2SCAN": {"cell_angstrom": [10.5, 10.5, 28.0], "elements": "O O Si O O O O O O O Si O O O Si Si O O Si Si O O Si Si O O Si O Si Si O Si Si Si Si Si O Si Si O Si O Si O O O O O Si O O O O O O Si O O O O O O O Si O O Si O O O O O O Hf Hf Hf O O O Hf O O O O O Hf O O O Hf Hf Hf O O O Hf O O O O O Hf O O O O O O O Hf O O O O Hf O Hf O O Hf Hf O O O Hf O O O O O Hf O Hf Hf Hf Hf O Hf O O O Hf O Hf La O La O Be O O O Be", "tags": "101000101101001011110110100000111000111111111010111100001000001000010111221122212111221111121222212112122121221211111212211122222221111211122221111111111", "positions_angstrom": [[8.443, 8.763, 10.257], [10.096, 2.97, 6.317], [1.242, 9.718, 11.518], [10.276, 7.886, 8.44], [8.275, 9.634, 7.797], [0.673, 5.413, 7.558], [7.885, 3.805, 10.589], [6.567, 9.819, 5.652], [1.149, 6.293, 9.998], [1.417, 0.422, 12.552], [7.968, 6.648, 6.666], [8.431, 2.39, 12.925], [10.433, 0.871, 7.861], [6.603, 4.826, 8.658], [7.534, 6.252, 12.65], [10.237, 1.318, 6.307], [10.096, 0.92, 15.116], [8.669, 5.097, 13.011], [7.949, 1.3, 11.792], [2.264, 5.535, 10.915], [8.426, 7.992, 5.81], [3.734, 2.053, 11.328], [5.183, 2.614, 11.81], [3.906, 7.888, 8.216], [3.601, 6.439, 11.073], [9.047, 0.356, 5.682], [1.273, 0.52, 8.692], [5.052, 3.951, 6.836], [8.095, 9.594, 6.184], [8.754, 8.41, 8.748], [5.392, 3.968, 10.94], [3.869, 8.043, 11.187], [3.123, 2.658, 9.941], [2.573, 0.771, 6.152], [4.541, 2.48, 7.287], [5.128, 10.182, 6.317], [2.486, 8.714, 11.709], [9.432, 3.675, 12.829], [8.846, 8.906, 11.802], [8.219, 7.717, 12.681], [6.636, 4.738, 10.273], [5.051, 8.453, 12.162], [0.042, 2.44, 15.378], [2.665, 4.184, 10.121], [1.682, 5.254, 12.383], [2.347, 10.496, 7.588], [6.361, 1.507, 11.545], [4.578, 6.407, 8.067], [9.258, 3.104, 10.176], [10.234, 3.562, 11.412], [6.918, 6.071, 11.155], [8.888, 1.528, 10.454], [7.896, 7.128, 8.235], [5.435, 1.147, 6.999], [3.135, 2.264, 6.491], [9.962, 4.317, 7.279], [8.178, 10.291, 12.334], [4.354, 2.448, 8.894], [2.32, 7.533, 7.977], [6.473, 6.124, 6.309], [8.878, 5.3, 6.556], [1.109, 0.936, 5.472], [4.14, 8.545, 9.662], [0.96, 6.769, 8.452], [9.624, 3.639, 8.726], [4.681, 8.892, 7.202], [5.628, 5.337, 7.459], [1.821, 1.882, 9.39], [3.78, 10.468, 5.393], [10.428, 8.87, 11.992], [10.486, 3.46, 14.107], [1.028, 10.016, 9.922], [5.568, 5.945, 20.471], [6.823, 2.443, 22.053], [7.923, 4.201, 16.946], [5.68, 2.104, 15.026], [8.291, 5.948, 20.658], [5.569, 2.444, 20.471], [5.531, 0.695, 22.428], [3.224, 8.023, 16.808], [5.529, 7.7, 22.427], [10.222, 0.72, 18.601], [9.544, 2.958, 16.578], [9.868, 9.089, 16.671], [0.276, 4.196, 22.419], [9.407, 7.696, 20.946], [4.031, 6.009, 16.878], [9.625, 7.686, 18.837], [6.864, 7.583, 18.583], [5.505, 2.557, 18.329], [8.39, 10.531, 16.015], [6.825, 9.442, 22.053], [7.008, 2.144, 17.088], [3.043, 2.446, 20.667], [5.571, 9.441, 20.469], [9.406, 4.196, 20.945], [0.277, 0.695, 22.42], [3.052, 8.405, 14.931], [8.293, 9.445, 20.659], [1.514, 4.31, 18.162], [6.806, 6.102, 16.544], [4.155, 7.698, 20.957], [4.355, 0.643, 14.69], [7.972, 7.694, 22.476], [2.718, 4.196, 22.479], [4.234, 4.198, 18.804], [5.53, 4.198, 22.428], [9.519, 4.09, 18.833], [7.97, 4.196, 22.471], [1.568, 9.445, 22.052], [6.719, 4.327, 18.498], [0.276, 7.696, 22.42], [5.052, 8.898, 16.642], [1.51, 7.299, 17.825], [5.518, 6.043, 18.306], [5.173, 2.995, 13.367], [0.283, 2.625, 18.251], [0.319, 5.94, 20.463], [6.447, 6.311, 13.845], [1.569, 5.944, 22.051], [6.824, 5.946, 22.052], [2.171, 9.747, 17.274], [4.765, 0.704, 18.789], [7.569, 9.934, 17.761], [9.406, 0.697, 20.947], [3.041, 9.448, 20.667], [2.717, 0.696, 22.482], [3.042, 5.947, 20.665], [0.316, 2.444, 20.465], [7.972, 0.694, 22.474], [4.157, 0.697, 20.958], [6.873, 3.994, 15.27], [8.238, 7.688, 17.098], [0.515, 9.3, 18.226], [5.768, 9.405, 18.39], [4.157, 4.198, 20.956], [9.326, 5.891, 16.902], [3.03, 4.252, 16.803], [4.311, 7.758, 18.851], [0.318, 9.441, 20.465], [8.289, 2.445, 20.658], [1.57, 2.445, 22.051], [2.715, 7.696, 22.48], [0.214, 5.934, 18.359], [5.646, 9.051, 14.198], [7.02, 0.666, 14.759], [2.156, 10.521, 14.643], [1.407, 2.393, 16.317], [1.857, 4.994, 13.773], [2.274, 4.838, 15.148], [4.428, 2.829, 16.572], [7.744, 8.704, 15.442], [6.537, 5.489, 15.088]]}, "run_times": ["melt and quench of 2 cells with the learned potential PET-MAD, 64 runs (153 atoms): 1,815 to 4,744 s each on 4 vCPUs (AMD EPYC, Intel Xeon).", "r²SCAN relaxation, 127 runs (153 atoms): 96 to 649 s each on 16 vCPUs (AMD EPYC, Intel Xeon).", "HSE06 single point, 4 runs (153 atoms): 370 to 755 s each on 16 vCPUs (AMD EPYC, Intel Xeon)."]}